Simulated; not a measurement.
{"formula": "KNaCdO2", "space_group": "C2/c", "property": "lattice thermal conductivity", "of": {"temperature_K": 300}, "method": {"name": "the phonons' Boltzmann equation with three-phonon, four-phonon and isotope scattering, and wave-like tunnelling between branches, on forces from r²SCAN", "program": "The DFT code, phono3py 4.13 and FourPhonon 1.3, with our own scripts for the force constants", "known_error": "In our tests near 300 K, some in PBEsol, crystals that were too anharmonic for this method or had imaginary modes came out at 0.3 to 4 times the measured value."}, "notes": ["The crystal is taken as perfectly ordered, and any mixing of its elements on one kind of site, as in a solid solution, would usually lower the conductivity, and greatly if their masses differ widely.", "Wavevectors q are in the reciprocal axes of the conventional cell. After ≡ comes the shortest equivalent one.", "The remaining notes are on the crystal's structure and ground state.", "The gap of an oxide of Zn, Cd, In or tetravalent Sn in r²SCAN is often half the real one."], "caution": "Some of these results are doubtful; see the notes after them.", "values": {"conductivity_W_per_m_K": null}, "structure": {"cell": {"a": 7.62, "b": 9.839, "c": 5.897, "beta": 129.12}, "sites": [["K", "4e", 0, 0.0997, 0.25], ["Na", "4e", 0, 0.4667, 0.25], ["Cd", "4e", 0, 0.7547, 0.25], ["O", "8f", 0.2159, 0.3762, 0.1493]], "relaxed_in": "r²SCAN", "starting_structure": "a calculated one, made by putting other elements into a structure from the Materials Project or the Crystallography Open Database and relaxing it with the learned potential PET-OMat"}, "ground_state": {"method": "r²SCAN", "program": "dft", "energy_above_hull_meV_per_atom": 1, "magnetic_order": "none"}, "notes_on_the_results": {"notes": ["The conductivity isn't settled, since at 300 K the calculated widths of its phonons are on average 8.6% of their frequencies, and we trust this perturbation theory only up to 8%. The fitted force constants give no imaginary phonon.", "The solution itself came to 1.12 W/(m K), as a mean over directions. That and the figures below may be far off, and count as no values. In our tests, crystals that were too anharmonic mostly came out at 0.4 to 0.9 times their measured conductivities, but CuI at 4 times. The force constants were fitted to the forces in 142 randomly displaced supercells, with Born charges found by perturbation theory with r²SCAN.", "By direction, the solution came to 1.29 W/(m K) along a, 0.86 along b and 1.02 along c, and its principal values are 0.86, 1.02 and 1.49. The lowest lies along b.", "The heat capacity is 2.15 MJ/(m³ K). In displacements as large as classical thermal motion's, the cubic forces are 27% of the harmonic ones. The strongest bonds set that figure, which says little of a loosely held atom. Over all the modes, most of which carry little heat, the phonons' widths are on average 8.6% of their frequencies. Four-phonon collisions make 25% of the scattering of those that carry the heat.", "Half of the heat is carried by phonons below 46 cm⁻¹, and nine tenths below 201, in a spectrum that reaches 497. Half is carried by free paths of over 3.7 nm, in modes that hold 1.7% of the heat capacity. Half is carried by phonons that are faster than 2.0 km/s, and half by those that live longer than 2.0 ps. These medians follow whichever modes still carry the heat, so more scattering can raise them.", "By frequency, in steps of 50 cm⁻¹ from zero, the shares of the heat are 53, 19, 12, 6, 3, 2 and 1%, with 4% above 350. By branch, counted from the lowest at each wavevector, the first 6 carry 13, 27, 19, 3, 4 and 3%, and the other 24 together 31%.", "These are the 8 modes with the largest shares of the heat on this mesh of 1,078 wavevectors, each with its number of equivalent wavevectors, its frequency, speed and lifetime, and their joint share: branch 3 at q = (0, 1/7, 0), ×2, 20 cm⁻¹, 4.0 km/s, 32 ps, 3.9%; branch 2 at q = (1/7, 0, −1/11), ×2, 17 cm⁻¹, 2.7 km/s, 33 ps, 2.8%; branch 3 at q = (1/7, 0, −1/11), ×2, 30 cm⁻¹, 4.4 km/s, 12 ps, 2.7%; branch 3 at q = (0, 0, 1/11), ×2, 32 cm⁻¹, 4.8 km/s, 9.7 ps, 2.6%; branch 2 at q = (1/7, 1/7, 0), ×4, 23 cm⁻¹, 2.5 km/s, 19 ps, 2.1%; branch 2 at q = (0, 0, 1/11), ×2, 18 cm⁻¹, 2.7 km/s, 20 ps, 1.7%; branch 3 at q = (0, 1/7, 1/11), ×4, 35 cm⁻¹, 4.4 km/s, 4.6 ps, 1.6%; branch 1 at q = (1/7, 1/7, −1/11), ×4, 15 cm⁻¹, 1.9 km/s, 22 ps, 1.5%. The modes nearest Γ also stand for the longer waves that the mesh misses, so their shares, and those of the lowest frequencies, depend on the mesh. The four-phonon rates are sampled at random, so the lifetime and share of a mode that is scattered mostly that way can be far off.", "It would be 28% higher without four-phonon scattering, the same with one isotope of each element, and 1% lower by relaxation times, which treat every collision as resisting the flow. Tunnelling between modes gives 29% of it, or 0.32 W/(m K), which is left out of the shares of the heat above. Our own correction for the longest sound waves, which phono3py's mesh samples poorly, gives 8% of the conductivity. In grains of 100 nm, whose walls scatter every phonon, it is 1.01 W/(m K), or 90% as much. That includes 0.32 W/(m K) of tunnelling, which was calculated again with the walls' scattering added to the modes' widths. Of the heat in those grains, tunnelling aside, half is carried below 57 cm⁻¹ and nine tenths below 227, and the lowest three branches carry 53%. With tunnelling, the conductivity within such a grain is 1.16 W/(m K) along a, 0.75 along b and 0.93 along c. Tunnelling isn't calculated again for the mean values without four-phonon scattering and with one isotope of each element, but is held at 0.32 W/(m K).", "By the fitted force constants, the lowest optical mode at Γ is 51 cm⁻¹, with 56% of its kinetic energy on K, 19% on Na, 14% on Cd and 12% on O; and the lowest mode of the waves that double the cell, at the zone-boundary point q = (1, 0, 0) ≡ (0, 1, 0), is 33 cm⁻¹, with 44% of its kinetic energy on K and 43% on Cd. Under 40 cm⁻¹ the fit can be off by tens of cm⁻¹, and can hide a weak instability. A mode can be low because its atoms are heavy, so these shares needn't show which atom is held most loosely.", "At 300 K its phonons are strongly damped. Heat then also shifts their frequencies, which is left out, and can change the value by a third or more.", "A separate calculation of its harmonic spectrum, by frozen waves, found no imaginary mode at its own wavevectors."]}, "run_times": {"this_property": ["Drawing of randomly displaced supercells: 1 s on 4 vCPUs (AMD EPYC).", "r²SCAN single point, 94 runs: from 9 s (40 atoms, 12 k-points) to 35 s (40 atoms, 18 k-points) on 16 vCPUs (Intel Xeon), summing to 25 min.", "r²SCAN single point, 52 runs: from 23 s (30 atoms, 9 k-points) to 49 s (40 atoms, 9 k-points) on 4 vCPUs (Intel Xeon), summing to 31 min.", "r²SCAN DFPT permittivity and Born charges with their ground state (10 atoms, 90 k-points, further k-points of its own for the field's response): 37 s on 16 vCPUs (Intel Xeon).", "phono3py and FourPhonon, phonon Boltzmann transport with three-phonon scattering and randomly sampled four-phonon processes, after a fit of force constants to given forces (10 atoms, 1,078 three-phonon q-points): 5.0 min on 16 vCPUs (AMD EPYC).", "Together these used 10 vCPU-hours."]}}